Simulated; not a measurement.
{"formula": "RbBrCl2", "space_group": "R-3m", "property": "relaxed structure and formation energy", "method": {"name": "r²SCAN+rVV10", "program": "dft"}, "notes": ["A learned potential took the relaxation's first steps, and DFT finished it. No distortion of lower symmetry was looked for, except any that an order of spins or orbitals brings, so the crystal may be unstable against one.", "The hull is built from a list of measured and predicted phases of these elements, in the same method. Most of those were relaxed by a learned potential and then loosely by DFT, which in a few left the potential's cell as it was.", "The formation energy is relative to bcc Rb, solid Br₂ and Cl₂ molecules.", "The gap of a halide in r²SCAN+rVV10 is typically 25 to 35% too narrow, by our tests."], "values": {"formation_energy_eV_per_atom": -1.277, "energy_above_hull_meV_per_atom": 0, "cohesive_energy_eV_per_atom": 2.51, "band_gap_eV": 2.53, "gap_is_direct": false, "least_direct_gap_eV": 2.81, "density_g_per_cm3": 3.36, "volume_Å3_per_atom": 29.23, "magnetic_order": "none", "dimensions_of_bonding": 3, "is_polar": false, "nearest_neighbours_Å": {"Br–Cl": 2.4, "Rb–Cl": 3.35}, "neighbours": {"Rb": "8 Cl (2 at 3.35 and 6 at 3.46 Å)", "Br": "2 Cl at 2.40 Å (180° apart)", "Cl": "1 Br at 2.40 Å and 4 Rb (1 at 3.35 and 3 at 3.46 Å)"}, "lowest_mixture_of_other_formulas": [{"formula": "Rb2Br3Cl3", "space_group": "Pmc2_1", "share_of_atoms": 0.667, "formation_energy_eV_per_atom": -1.242, "structure_is_from": "our own calculations"}, {"formula": "RbCl3", "space_group": "Pnma", "share_of_atoms": 0.333, "formation_energy_eV_per_atom": -1.3, "structure_is_by_analogy": true}], "energy_above_that_mixture_meV_per_atom": -16}, "measured": ["Measured on RbBrCl2 (phase not stated): formation enthalpy -116.2 kcal/mol (298 K).", "Measured on RbBrCl2 (phase not stated): formation enthalpy -116.2 kcal/mol, or -1.26 eV/atom (298 K)."], "structure": {"cell": {"a": 5.932, "c": 11.512}, "sites": [["Rb", "3a", 0, 0, 0], ["Br", "3b", 0, 0, 0.5], ["Cl", "6c", 0, 0, 0.2913]], "relaxed_in": "r²SCAN+rVV10", "before_relaxation": {"source": "a calculated one from the Alexandria database", "space_group": "R-3m", "cell": {"a": 6.239, "c": 11.835}, "sites": [["Rb", "3a", 0, 0, 0], ["Br", "3b", 0, 0, 0.5], ["Cl", "6c", 0, 0, 0.2956]]}}, "notes_on_the_results": {"notes": ["Another structure of this formula, one from our own calculations in space group Pa-3, lies 1 meV per atom below the crystal, which counts as a tie, and its volume is about 9% larger.", "No moments survive from a start with parallel spins.", "The band gap is indirect, from the zone-boundary point k = (0, 0.5, 1) to a point near k = (0, 0, 0.63). The least direct gap lies at a point near k = (0, 0.61, 0.67). Here k is in the reciprocal axes of the conventional cell."], "on_the_method": {"known_error": "On compounds with a large volume per atom in our tests, it missed measured formation enthalpies by 0.06 eV per atom and volumes by 1.7% on average. Its competing phases and elements may have used any of our builds. Put on one zero, their energies agreed within 0.13 meV per atom in nine of ten, but about one magnetic run in fifty ended in another state."}}, "run_times": {"relaxation_and_ground_state": ["The learned potential PET-MAD, first guess at the structure, which DFT may not use (4 atoms): 9 s on 4 vCPUs (Intel Xeon).", "r²SCAN+rVV10 single point, 2 runs (4 atoms): 4 s (80 k-points, spin-polarised) and 4 s (7×7×7 k-mesh) on 4 vCPUs (AMD EPYC).", "r²SCAN+rVV10 relaxation (4 atoms, 80 k-points, 5 steps): 6 s on 4 vCPUs (AMD EPYC).", "r²SCAN+rVV10 single point with band energies, 2 runs (4 atoms, 80 k-points): 4 s (bands at 35 k-points) and 6 s (bands at 74 k-points) on 4 vCPUs (AMD EPYC).", "Together these used 2.2 vCPU-minutes."]}}